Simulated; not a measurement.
{"formula": "K2NaAsO4", "space_group": "P2_1/m", "property": "spin–orbit splittings at the band edges", "method": {"name": "r²SCAN with spin–orbit coupling", "program": "dft", "known_error": "In our tests on 11 semiconductors with no atom heavier than tellurium, r²SCAN's split-off energies were typically 5% under the measured ones (in Carrier and Wei, arXiv:cond-mat/0403409), while its gaps are usually too narrow, and its spin splittings have had only one test against measurement (Sakano et al., arXiv:1205.3005)."}, "notes": ["The bands, and so the gap, were made self-consistent with spin–orbit coupling, with no atom moved.", "The crystal has an inversion, which with time reversal keeps every level twofold, so no band's spins are split.", "Coordinates of k are in the reciprocal axes of the conventional cell.", "The remaining notes are on the crystal's structure and ground state.", "The gap in r²SCAN is typically 20 to 30% too narrow, by our tests."], "values": {"r²SCAN_gap_without_the_coupling_eV": 4.42, "r²SCAN_gap_with_the_coupling_eV": 4.42, "valence_top_at": "near k = (0.42, 0, −0.33)", "conduction_bottom_at": "Γ", "valence_spin_splitting_meV": 0, "valence_spin_splitting_coefficient_α_eV_Å": 0, "conduction_spin_splitting_meV": 0, "conduction_spin_splitting_coefficient_α_eV_Å": 0}, "structure": {"cell": {"a": 5.877, "b": 5.889, "c": 7.556, "beta": 92.73}, "sites": [["K", "2e", 0.107, 0.25, 0.1707], ["K", "2e", 0.6852, 0.25, 0.4816], ["Na", "2e", 0.6135, 0.25, 0.9668], ["As", "2e", 0.188, 0.25, 0.7346], ["O", "2e", 0.2021, 0.25, 0.5119], ["O", "2e", 0.9159, 0.25, 0.7991], ["O", "4f", 0.3237, 0.0185, 0.8225]], "relaxed_in": "r²SCAN", "starting_structure": "a guess, made by putting other elements into another crystal's structure, and relaxing or resizing it with learned potentials"}, "ground_state": {"method": "r²SCAN", "program": "dft", "energy_above_hull_meV_per_atom": 0, "magnetic_order": "none"}, "notes_on_the_results": {"notes": ["Without the coupling, neither edge is a threefold level that lies clear of the other bands, so no split-off energy is given."]}, "run_times": {"this_property": ["r²SCAN+SOC single point with band energies (16 atoms, 36 k-points, with a search for the band edges over many further k-points): 23 s on 16 vCPUs (Intel Xeon)."]}}